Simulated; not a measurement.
{"formula": "LaZnGa", "space_group": "P6_3/mmc", "property": "Bader charges", "method": {"name": "r²SCAN, with Bader's analysis of the density", "program": "our DFT code", "known_error": "In our tests on over 100 crystals, our DFT code's and VASP's mean charges of an element differed by 0.01 e in the median, and by about 0.3 e at most, in perchlorates, where our DFT code's match a calculation with all the electrons."}, "notes": ["A Bader charge is not an oxidation state: in a salt it's usually smaller, and in an alloy it also counts how the atoms share the space.", "Our own script averages the atoms' charges, and gives any maximum of the density on a bond between two like atoms of a non-metal or metalloid to those atoms.", "Electrons between the atoms, as in an electride, count as an atom's unless the density has a maximum there.", "The remaining notes are on the crystal's structure and ground state.", "A real form can lie above another if it is made at high pressure or temperature. DFT can also misrank two forms, as r²SCAN puts rutile above anatase, and hcp Co above bcc."], "caution": "The crystal's structure or ground state is in some doubt; see the notes after the results.", "values": {"mean_charges_e": {"La": 1.44, "Zn": -0.45, "Ga": -0.99}, "mean_basin_volumes_Å3": {"La": 23.8, "Zn": 20.6, "Ga": 25.9}}, "structure": {"cell": {"a": 4.492, "c": 8.051}, "sites": [["La", "2a", 0, 0, 0], ["Zn", "2c", "1/3", "2/3", 0.25], ["Ga", "2d", "1/3", "2/3", 0.75]], "relaxed_in": "r²SCAN", "starting_structure": "a calculated one from the Materials Project"}, "ground_state": {"method": "r²SCAN", "program": "our DFT code", "energy_above_hull_meV_per_atom": 24, "magnetic_order": "none"}, "notes_on_the_results": {"notes": ["The remaining notes are on the crystal's structure and ground state.", "The crystal lies 24 meV per atom above another structure of this formula, one built by analogy with a form of ErZnGa, in space group P6_3mc."]}, "run_times": {"this_property": ["Our DFT code, r²SCAN single point with Bader charges (6 atoms, 726 k-points): 8 s on 4 vCPUs (AMD EPYC)."]}}